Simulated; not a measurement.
{"formula": "CoSbF5", "space_group": "C2/c", "property": "relaxed structure and formation energy", "method": {"name": "r²SCAN+U (U = 2.3 eV on Co)", "program": "dft", "known_error": "On oxides and halides with a U in our tests, it missed measured formation enthalpies by 0.03 eV per atom and volumes by 1% on average. Its competing phases and elements may have used any of our builds. Put on one zero, their energies agreed within 0.13 meV per atom in nine of ten, but about one magnetic run in fifty ended in another state."}, "notes": ["A learned potential took the relaxation's first steps, and DFT finished it. No distortion of lower symmetry was looked for, except any that an order of spins or orbitals brings, so the crystal may be unstable against one.", "The values with spin–orbit coupling rest on a further run, with no atom moved and the spins started along c. All the others leave it out.", "The hull is built from a list of measured and predicted phases of these elements, in the same method. Most of those were relaxed by a learned potential and then loosely by DFT, which in a few left the potential's cell as it was.", "The energies of the metals with a U, and of O₂, F₂ and Cl₂, each have a shift that is fitted to measured formation enthalpies.", "In our tests on fluorides of Cr and Co, the method favoured the metal's higher valence by about 0.2 eV per metal atom, which bears on the energy above the hull.", "A label such as F1 counts that element's sites, in the structure's order.", "The formation energy is relative to Co's fitted energy, rhombohedral Sb and F₂'s fitted energy.", "Our list of phases has no other structure of this formula, so none was compared.", "In our tests on five chlorides and bromides, the gap in r²SCAN with a U was up to 1.5 eV too narrow. We have tested no fluoride, whose gap may be several eV too narrow.", "r²SCAN+U can choose the wrong magnetic order, or give one to a crystal that really has none."], "caution": "Some of these results are doubtful; see the notes after them.", "values": {"formation_energy_eV_per_atom": -2.372, "energy_above_hull_meV_per_atom": 68, "band_gap_eV": 3.79, "gap_is_direct": false, "least_direct_gap_eV": 3.81, "density_g_per_cm3": 4.89, "volume_Å3_per_atom": 13.39, "magnetic_order": "antiferromagnetic", "kind_of_order_is_decided_in_this_method": true, "net_moment_μB_per_formula_unit": 0.0, "formation_energy_with_spin_orbit_eV_per_atom": -2.365, "band_gap_with_spin_orbit_eV": 3.75, "dimensions_of_bonding": 3, "is_polar": false, "nearest_neighbours_Å": {"Co–F": 1.97, "Sb–F": 1.97}, "neighbours": {"Co": "6 F (2 at 1.97, 2 at 2.05 and 2 at 2.17 Å) [CoF₆ octahedron, uneven bonds, angles 84 to 96°]", "Sb": "6 F (2 at 1.97, 2 at 2.13 and 2 at 2.77 Å) [1 more F at 3.33 Å]", "F1": "2 Co at 1.97 Å (141° apart)", "F2": "1 Sb at 1.97 Å and 1 Co at 2.17 Å (Sb–F–Co 133°)", "F3": "1 Co at 2.05 Å and 2 Sb at 2.13 and 2.77 Å"}, "shortest_distances_of_other_pairs_Å": {"Co–Co": 3.71, "Co–Sb": 3.72, "Sb–Sb": 3.77}, "lowest_mixture_of_other_formulas": [{"formula": "SbF3", "space_group": "Ama2", "share_of_atoms": 0.571, "formation_energy_eV_per_atom": -2.497, "structure_is_from": "the Materials Project"}, {"formula": "CoF2", "space_group": "P4_2/mnm", "share_of_atoms": 0.429, "formation_energy_eV_per_atom": -2.363, "structure_is_from": "the Materials Project"}], "energy_above_that_mixture_meV_per_atom": 68}, "structure": {"cell": {"a": 6.971, "b": 7.317, "c": 7.425, "beta": 98.25}, "sites": [["Co", "4a", 0, 0, 0], ["Sb", "4e", 0, 0.455, 0.25], ["F", "4e", 0, 0.9097, 0.25], ["F", "8f", 0.1166, 0.25, 0.1313], ["F", "8f", 0.2137, 0.4264, 0.4847]], "relaxed_in": "r²SCAN+U (U = 2.3 eV on Co)", "before_relaxation": {"source": "a calculated one from the Alexandria database", "space_group": "C2/c", "cell": {"a": 7.089, "b": 7.632, "c": 7.43, "beta": 98.08}, "sites": [["Co", "4a", 0, 0, 0], ["Sb", "4e", 0, 0.4442, 0.25], ["F", "4e", 0, 0.9091, 0.25], ["F", "8f", 0.1122, 0.2463, 0.126], ["F", "8f", 0.2153, 0.4277, 0.4866]]}}, "notes_on_the_results": {"notes": ["Through its 6 F, Co shares corners with 2 Co (Co–F–Co 141°) and 6 Sb. Through its 6 F, Sb shares edges with 2 Sb, and corners with 6 Co.", "Occupations of the d shells' natural orbitals, out of 1 for each spin, with U = 2.3 eV on Co: Co, majority 1.00 × 3, 0.99 × 2 and minority 1.00 × 2, 0.10, 0.06, 0.03.", "The electrons with a U may settle in several states, and this is the lowest that a search found in this cell.", "The least direct gap lies at the zone-boundary point k = (0.5, 0.5, 0). Here k is in the reciprocal axes of the conventional cell."]}, "run_times": {"relaxation_and_ground_state": ["The learned potential PET-OMat, first guess at the structure, which DFT may not use (14 atoms): 11 s on 4 vCPUs (AMD EPYC).", "r²SCAN+U single point, 9 runs (14 atoms): from 6 s (48 k-points, light settings) to 22 s (45 k-points, spin-polarised) on 4 vCPUs (AMD EPYC), summing to 2.4 min.", "r²SCAN+U single point, 11 runs (spin-polarised): from 10 s (28 atoms, 24 k-points, light settings) to 35 s (14 atoms, 225 k-points) on 16 vCPUs (AMD EPYC), summing to 3.1 min.", "r²SCAN+U search for the lowest filling of the orbitals, 2 runs (14 atoms, 16 k-points, spin-polarised, light settings): 19 s to 4.8 min each on 4 vCPUs (AMD EPYC).", "r²SCAN+U relaxation (14 atoms, 45 k-points, spin-polarised, 8 steps): 17 s on 16 vCPUs (AMD EPYC).", "r²SCAN+U single point with band energies, 2 runs (14 atoms, 225 k-points, spin-polarised): 20 s (bands at 14 k-points) and 36 s (bands at 150 k-points) on 16 vCPUs (AMD EPYC).", "r²SCAN+U single point with band energies (14 atoms, 36 k-points, bands at 12 k-points, spin-polarised): 17 s on 4 vCPUs (AMD EPYC).", "r²SCAN+U+SOC single point with band energies (14 atoms, 36 k-points, bands at 12 k-points): 62 s on 16 vCPUs (AMD EPYC).", "Together these used 2.0 vCPU-hours."]}}